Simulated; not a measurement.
{"formula": "MgS", "space_group": "P4_2/mnm", "property": "refractive index and optical absorption", "method": {"name": "r²SCAN by independent particles, moved to HSE06's gap, without excitons, local fields, phonons or spin–orbit coupling", "program": "dft", "known_error": "In our tests on 54 crystals with direct gaps over 1.2 eV, it missed the refractive index measured below the gap by 3% on average, while Abbe numbers were about a quarter too high, and absorption near the edge was often only half the measured."}, "notes": ["The remaining notes are on the crystal's structure and ground state.", "The gap in r²SCAN is typically 20 to 30% too narrow, by our tests."], "structure": {"cell": {"a": 6.824, "c": 4.064}, "sites": [["Mg", "4f", 0.1731, 0.1731, 0], ["S", "4g", 0.1885, 0.8115, 0]], "relaxed_in": "r²SCAN", "starting_structure": "a calculated one from the Alexandria database"}, "values": {"refractive_index_at_long_wavelengths": 1.93, "electronic_permittivity": 3.73, "refractive_index_at_589_nm": 1.98, "birefringence_at_long_wavelengths": 0.001, "birefringence_at_589_nm": 0.002, "abbe_number": 25, "onset_of_direct_absorption_at_1_per_μm_eV": 4.59, "onset_above_band_gap_eV": 0.1, "onset_of_direct_absorption_at_10_per_μm_eV": 5.67, "direct_absorption_at_589_nm_per_μm": 0, "efficiency_of_an_ideal_solar_cell_0.5_μm_thick_by_direct_absorption_percent": 0.0}, "measured": ["Measured on MgS (rock-salt, Fm-3m): electronic permittivity 5.11.", "Measured on MgS (Fm-3m): refractive index 2.271 (at 589 nm, 298 K).", "Measured on MgS (Fm-3m): refractive index 2.268 (at 589 nm, 298 K).", "Measured on MgS (B1, Fm-3m): refractive index 2.271 (at 589 nm)."], "ground_state": {"method": "r²SCAN", "program": "dft", "energy_above_hull_meV_per_atom": 51, "magnetic_order": "none"}, "notes_on_the_results": {"notes": ["Every transition is moved up by 0.42 eV, which makes the least direct gap 4.49 eV, as in HSE06. That is also its band gap.", "The transition across r²SCAN's least direct gap, at Γ, is forbidden or nearly so: its Kane energy 2|p|²/m is under 0.01 eV. The first transition at that point whose mean Kane energy is 1 eV or more lies 0.07 eV higher.", "Some polarisation reaches 1 per μm at 4.58 eV, and at 4.81 eV all of them do, a spread of 0.23 eV. By axis, it is first reached at 4.58 eV across c and 4.81 eV along c.", "Up to 11 eV, the mean ε₂, smoothed by 0.1 eV, has peaks of 8.7 at 7.2 eV and 7.1 at 9.0 eV.", "The onsets share the error of HSE06's gap. In our tests on crystals other than halides to which it gave 4 to 6 eV, HSE06 missed 14 measured band gaps by 0.4 eV on average, nearly always too narrow, and 28 edges of absorption by as much, either way.", "The remaining notes are on the crystal's structure and ground state.", "The crystal lies 51 meV per atom above another structure of this formula, a measured one (COD 9008672) in space group Fm-3m."]}, "run_times": {"this_property": ["HSE06 single point with band energies (8 atoms, 45 k-points, bands at 2 k-points): 11 s on 16 vCPUs (AMD EPYC).", "r²SCAN single point with independent-particle optics (8 atoms, 80 k-points, 20-point k-mesh for the optics, 68 bands, k·p interpolation between the k-points): 38 s on 4 vCPUs (AMD EPYC).", "r²SCAN single point with independent-particle optics (8 atoms, 80 k-points, 1 k-point for the optics, 19 empty bands): 6 s on 4 vCPUs (AMD EPYC).", "Together these used 5.9 vCPU-minutes."]}}